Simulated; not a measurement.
{"formula": "UO3", "space_group": "P2_1/m", "property": "an error bar on a formation energy", "method": {"name": "BEEF-vdW's ensemble, starting from the crystal as relaxed in r²SCAN", "program": "VASP 6.6.1", "settings": {"compare": "elements"}, "run_in": "BEEF-vdW", "as_run": ["Energies in BEEF-vdW, by VASP. Each spread is one standard deviation over its ensemble of functionals, with the structures and densities held.", "The crystal was relaxed again in BEEF-vdW, without spin, as its ground state had no moments, and its volume grew by 4.9%."], "by_quantity": ["formation energy: BEEF-vdW, with its ensemble's spread"], "in_general": "The crystal, its elements and competing phases are relaxed in BEEF-vdW, which has an ensemble of variants (Wellendorff et al., 2012). All variants are GGAs with the same dispersion, so their spread misses shared errors. Of our 124 nonmagnetic compounds, 65% had a measured enthalpy within one spread. BEEF-vdW's formation enthalpies averaged 0.18 eV per atom too shallow for insulators, 0.12 for carbides, nitrides and borides, and about right for intermetallics. VASP gives the energies, their parts, forces and stresses, and ASE makes the ensemble's members from the parts. Our own scripts step the structures to their minima, take differences between phases, and work out the members' spread and shares."}, "notes": ["Energies in BEEF-vdW, by VASP. Each spread is one standard deviation over its ensemble of functionals, with the structures and densities held.", "It wasn't set against any competing phase."], "structure": {"cell": {"a": 4.096, "b": 14.181, "c": 10.64, "beta": 92.75}, "sites": [["U", "2a", 0, 0, 0], ["U", "2e", 0.0629, 0.25, 0.3117], ["U", "2e", 0.2139, 0.25, 0.8076], ["U", "4f", 0.4444, 0.5196, 0.694], ["O", "2d", 0.5, 0, 0.5], ["O", "2e", 0.0425, 0.25, 0.1453], ["O", "2e", 0.0938, 0.25, 0.477], ["O", "2e", 0.5349, 0.25, 0.9247], ["O", "2e", 0.8563, 0.25, 0.7071], ["O", "4f", 0.0009, 0.1157, 0.9275], ["O", "4f", 0.0512, 0.0494, 0.2687], ["O", "4f", 0.3821, 0.1154, 0.7137], ["O", "4f", 0.4394, 0.6605, 0.6767], ["O", "4f", 0.4738, 0.5289, 0.8928]], "relaxed_in": "r²SCAN", "starting_structure": "a calculated one from the Materials Project"}, "values": {"formation_energy_in_BEEF-vdW_in_eV_per_atom": -2.977, "spread_of_the_formation_energy_over_BEEF-vdW's_ensemble_in_eV_per_atom": 0.302}, "notes_on_the_results": {"notes": ["The crystal was relaxed again in BEEF-vdW, without spin, as its ground state had no moments, and its volume grew by 4.9%.", "Formation energy: −2.977 eV per atom, with a spread of 0.302, from α-U (space group Cmcm) and O₂ molecules."], "on_the_method": {"uncertainty_of_the_calculation": {"formation energy": "0.3 eV per atom"}}}, "run_times": {"this_calculation": ["VASP, BEEF-vdW single point, 2 runs (40 atoms): 4.0 min (8 k-points, light settings) and 9.5 min (40 k-points) on 32 vCPUs (AMD EPYC).", "The learned potential PET-OMat, finite-difference Hessian to precondition DFT's relaxation (40 atoms): 17 s on 4 vCPUs (AMD EPYC).", "VASP, BEEF-vdW relaxation (40 atoms, 8 k-points, 8 steps): 39 min on 32 vCPUs (AMD EPYC).", "VASP, BEEF-vdW single point with its error ensemble (40 atoms, 40 k-points): 17 min on 32 vCPUs (AMD EPYC).", "VASP, BEEF-vdW single point with its error ensemble, 2 runs (2 atoms): 79 s (2,880 k-points) and 4.4 min (1 k-point, spin-polarised) on 16 vCPUs (AMD EPYC).", "Together these used 39 vCPU-hours."]}}